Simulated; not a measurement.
{"formula": "GaAlAs2", "space_group": "P-4m2", "property": "point defect", "of": {"defect": "Mg on Al's site"}, "method": {"name": "HSE06 supercell at one k-point, with the atoms relaxed from where r²SCAN left them after a search in PBEsol, and corrected for its size, with r²SCAN's changes of energy in a larger supercell of 96 atoms", "program": "VASP 6.6.1, with our DFT code for the band gap and the permittivities, and pydefect 0.10.1 for the correction", "known_error": "Only two deep acceptors' levels were checked, which were 0.06 and 0.13 eV deeper than measured; those tests had no larger supercell and no relaxation in the hybrid."}, "notes": ["Charges from +1 to −1 were calculated, in a supercell of 48 atoms whose images lie 10.6 Å apart. There, at one mean-value k-point, away from Γ, VASP relaxed seven defect structures with PBEsol, and then, with r²SCAN, the best at each charge that the defect held. A relaxation stops, often at its first step in the second functional, once it is predicted to gain under 4 meV more in the first or 8 meV in the second, and that gain is counted. One that runs out of steps may have up to 50 meV left. The size correction (after Kumagai and Oba) uses a static permittivity of 11.7 to 11.8 by axis.", "Only the nearest neighbours are listed, so longer bonds may be left out.", "A shallow level's depth isn't the hybrid's own, since the model takes its mass and permittivity from the study in r²SCAN.", "The remaining notes are on the crystal's structure and ground state.", "The gap in r²SCAN is typically 20 to 30% too narrow, by our tests."], "caution": "Some of these results are doubtful; see the notes after them.", "values": {"host_band_gap_eV": 1.84, "stable_charges": [0, -1], "transition_levels": [{"charges": "0/-1", "above_valence_band_eV": 0.04, "below_conduction_band_eV": 1.8, "kind": "shallow acceptor"}]}, "structure": {"cell": {"a": 4.013, "c": 5.668}, "sites": [["Ga", "1a", 0, 0, 0], ["Al", "1c", 0.5, 0.5, 0.5], ["As", "2g", 0, 0.5, 0.2507]], "relaxed_in": "r²SCAN", "starting_structure": "an ordered model of a disordered alloy, made by putting other elements into a structure from the Materials Project or the Crystallography Open Database and relaxing it with the learned potential PET-OMat"}, "ground_state": {"method": "r²SCAN", "program": "our DFT code", "energy_above_hull_meV_per_atom": 4, "magnetic_order": "none"}, "notes_on_the_results": {"notes": ["VASP then relaxed the perfect cell and two of the defect's structures in HSE06, on the same lattice. The perfect cell's atoms hardly moved. The valence-band top is the perfect cell's highest level, moved by r²SCAN's step from its k-point to the true top, and the gap of 1.8 eV is HSE06's by our DFT code.", "With r²SCAN, VASP also relaxed the states that are stable or nearly so in a larger supercell, of 96 atoms whose images lie 13.9 Å apart, and corrected them likewise. That changed their energies by −0.01 eV at −1. HSE06 wasn't run in that cell, and its energies at those charges are given the same changes.", "As the Fermi level rises through the gap, the defect's charge goes from 0 to −1. (0/−1) is shallow: no deeper state of its hole was found, and a hydrogen-like model with a calculated band mass of 0.39 free-electron masses binds it by roughly 0.038 eV. No positive state was found to be stable in the gap.", "Counting from the valence-band top, the study from r²SCAN's energies, in the same gap, has (0/−1) shallow, about 0.038 eV from the valence-band top by a hydrogen-like model.", "At a charge of −1, it has 4 As at 2.54 Å, where Al had 4 As at 2.45 Å.", "In HSE06 some of the charge is in a band at a charge of 0, so that state is left out.", "The defect's own relaxation in HSE06 gained 0.00 eV at −1.", "These further numbers aren't settled. A state at a charge of 0 isn't counted, since some of the charge is in a band. If it is counted, then by HSE06's own states, at 0 and −1, (0/−1) lies 0.24 eV above the valence-band top. The energy of so spread a hole depends on the cell. At its one k-point, the perfect crystal's highest filled level lies 0.13 eV below the valence-band top, and the hole gains up to 0.12 eV by exchange with itself.", "Another form of this crystal is 1 meV per atom lower, so this one may be unstable to a distortion that this supercell can't hold."]}, "run_times": {"this_property": ["Our DFT code, r²SCAN single point (4 atoms, 96 k-points): 5 s on 4 vCPUs (AMD EPYC).", "Our DFT code, HSE06 single point with band energies (4 atoms, 245 k-points, bands at 2 k-points): 21 s on 16 vCPUs (AMD EPYC).", "Our DFT code, r²SCAN single point with band energies (4 atoms, 245 k-points, bands at 4 k-points): 5 s on 4 vCPUs (AMD EPYC).", "Our DFT code, r²SCAN DFPT Γ-point phonons, permittivity and Born charges with their ground state (4 atoms, 150 k-points, 968-point k-mesh for the density and further k-points of its own for the field's response): 52 s on 4 vCPUs (AMD EPYC).", "pydefect, finite-size charge corrections, 8 runs: 2 to 3 s each on 4 vCPUs (AMD EPYC), summing to 19 s.", "Its runs, timed or not, include those on the perfect crystal, and the semilocal search for the defect's structures."]}}